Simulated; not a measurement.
{"formula": "Cs2Dy2HfS6", "space_group": "C2/m", "property": "effective masses", "method": {"name": "r²SCAN+rVV10 without spin–orbit coupling or phonons, as the bare bands' conductivity masses, averaged over each edge's carriers at 300 K", "program": "Our DFT code and BoltzTraP2 26.3.1", "known_error": "We have no test with 4f electrons in the core, and in our tests against HSE06 with spin–orbit coupling, r²SCAN's mean masses were 8% off for the electrons of 12 semiconductors and 13% off for the holes of nine, which were mostly too light."}, "notes": ["A carrier's mass is the harmonic mean over directions.", "The distance to the next band is the least at one k-point, among the states within 0.1 eV of the edge.", "Real 4f levels, which are left out, can lie within the gap, and then take the place of a band edge.", "Coordinates of k are in the reciprocal axes of the conventional cell.", "The remaining notes are on the crystal's structure and ground state.", "Dy is calculated as trivalent, with its 4f electrons held in the core, so their moment and levels are left out. Its PAW file is pslibrary's, regenerated with an added f projector that was set by agreement with VASP.", "The gap in r²SCAN+rVV10 is usually too narrow, but the 4f levels that are left out, above all Pr's and Tb's, can really lie inside a wide gap, and make the real one narrower still.", "The ground state's values with spin–orbit coupling are our DFT code's without it, plus the changes that VASP finds in r²SCAN, since our DFT code can't add it with our PAW files that hold 4f electrons in the core."], "structure": {"cell": {"a": 6.772, "b": 11.67, "c": 8.485, "beta": 106.02}, "sites": [["Cs", "4g", 0, 0.1698, 0], ["Dy", "4h", 0, 0.3333, 0.5], ["Hf", "2c", 0, 0, 0.5], ["S", "4i", 0.2533, 0, 0.3234], ["S", "8j", 0.2196, 0.1572, 0.6779]], "relaxed_in": "r²SCAN+rVV10", "starting_structure": "a calculated one from the Alexandria database"}, "values": {"electron_mass_mₑ": 0.64, "electron_masses_by_direction_mₑ": {"along b": 0.36, "at 16° from [101]": 0.77, "at 2° from [10−1]": 1.7}, "electron_density_of_states_mass_mₑ": 0.79, "effective_density_of_conduction_states_at_300_K_per_cm3": 1.8e+19, "conduction_bottom_at": "zone-boundary point k = (0, 1, 0)", "distance_to_the_next_conduction_band_eV": 0.47, "hole_mass_mₑ": 0.86, "hole_masses_by_direction_mₑ": {"along b": 0.57, "along a": 0.6, "normal to the ab plane": 32}, "hole_density_of_states_mass_mₑ": 2.1, "effective_density_of_valence_states_at_300_K_per_cm3": 7.4e+19, "valence_top_at": "Γ", "distance_to_the_next_valence_band_eV": 0.0}, "ground_state": {"method": "r²SCAN+rVV10", "program": "our DFT code", "energy_above_hull_meV_per_atom": 0, "magnetic_order_without_4f_moments": "none"}, "run_times": {"this_property": ["Our DFT code, r²SCAN+rVV10 single point with band energies, 5 runs (11 atoms, 30 k-points): from 11 s (bands at 55 k-points) to 40 s (bands at 256 k-points) on 16 vCPUs (Intel Xeon), summing to 2.4 min.", "BoltzTraP2, band interpolation and Boltzmann transport (11 atoms, 6 bands, 570 irreducible k-points): 7 s on 4 vCPUs (AMD EPYC).", "Together these used 39 vCPU-minutes."]}}